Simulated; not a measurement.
{"material": "amorphous SiO₂/largely crystalline HfO₂ with an oxide layer of Mg, at 3.6×10¹⁴ cations/cm²", "family": "thinner and thicker dipole layers between amorphous silica and largely crystalline hafnia", "design": {"dopant": "Mg", "codopant": null, "share": 50, "cations": 4}, "added_cations_1e14_per_cm2": {"Mg": 3.63}, "method": "Learned potentials made this structure. NEP89 quenched the two films, and PET-MAD relaxed them, and then, with every mass set to 25 u, melted the middle of the stack at 5000 K, held it at 3200 K for 4.5 ps, cooled it to 1400 K in 9 ps and then to 100 K, and relaxed it. r²SCAN at 500 eV (PAW, Γ point, dipole correction) then relaxed it for up to 12 steps, towards 0.12 eV/Å. Atoms tagged 0 stayed where the potentials put them, and those tagged 2 moved as one body. The undoped stacks' and crystalline oxides' values were calculated beforehand in the DFT code, with the same PAW files. A threshold shift is the vacuum step of a blank, which is the same stack with a layer of HfO₂, less this stack's. The blank's layer has as many cations as this one. What HSE06 adds to the blank is taken from a blank with eight. No cell was tested for whether bonds still join the silica to the hafnia.", "check_against_measurements": "At this dose the method failed its check. With La, Al and Y, mean shifts from the blank were 0.165 V off, where predicting no shift gives 0.166, though the three came out in the measured order. From the stack with no layer, which wasn't the check's zero, they were 0.05 V off. The measured values were interpolated or scaled from other doses, and the other elements and quantities are unchecked at this one. Measured with Mg alone, in other stacks: −0.2 V (Ritzenthaler et al., ICICDT 2015) and −0.5 V (Sato et al., VLSI Symposium 2008), both at unknown doses.", "limits": "There is no silicon channel, gate metal or fixed charge, and the layer was put at the interface by hand. The potentials have no explicit long-range electrostatics. PET-MAD's energies favour large dipoles more than r²SCAN's do, so it probably exaggerates differences between layers. The slab's free faces can set its gap. The melt's height is fixed by an assumed volume for each oxide, which the added thickness mostly repeats.", "note": "This is one small glass. Its step scatters from glass to glass by 0.6 to 1.2 V, depending on the layer, so only the mean of many is a prediction. A state's shares are as the DFT code divides it among the atoms, and another division would give other shares.", "zero_of_the_shifts": "The blank only adds HfO₂ to HfO₂, which should shift nothing, yet its vacuum step lies 0.21 ± 0.05 V from that of the stack with no layer, for an unknown cause. So the zero of these shifts is unsure by about that much, and those from the blank were mostly more negative than the measured ones.", "threshold_shift_of_all_cells_V": {"mean": -0.235, "standard_error": 0.078, "cells": 127, "mean_from_the_stack_with_no_layer": -0.021}, "r2SCAN": {"vacuum_step_hafnia_less_silica_eV": -2.215, "slab_gap_eV": 2.738, "highest_filled_state_shares": {"O": 0.95, "Si": 0.03, "Hf": 0.0, "Mg": 0.02}, "lowest_empty_state_shares": {"O": 0.4, "Si": 0.0, "Hf": 0.6, "Mg": 0.0}, "threshold_shift_V": 0.967, "largest_force_left_eV_per_angstrom": 0.102, "dopants": {"Mg": {"effective_coordination_number": 3.99, "oxygen_bond_angstrom": 1.998, "share_of_its_oxygens_on_Si": 0.8, "share_of_its_oxygens_on_Hf": 0.53}}, "Si_O_Si_bridges": 40, "oxygens_on_one_Si": 16, "O_O_bonds": 0}, "structure_from_the_learned_potentials": {"cell_angstrom": [10.5, 10.5, 27.0], "elements": "O O O O O O O O O O Si O O Si O Si O Si Si Si O O Si O Si Si O O O O O O O O O Si Si Si Si O O O O Si Si Si Si O O O O O O Si O Si Si Si O Si Si O O O Si O O O O O O O Hf O O Hf O O O Hf Hf O Hf O Hf Hf Hf Hf O Hf O O Hf O O O Hf Hf Hf O O O O O O O O O O O O Hf Hf O Hf Hf O O O Hf O O Hf O O O O O Hf O O O O O O Hf O O Hf O O O O Hf O Mg O O O Mg Mg Mg", "tags": "00000010100110011001011100111000000101111111001101010010101110101011111111121122221111221121212211222221111222121122121111112121212212212211222211111111", "positions_angstrom": [[5.554, 1.892, 6.088], [6.562, 4.452, 5.58], [10.26, 9.547, 7.526], [0.335, 1.472, 8.644], [4.855, 10.169, 7.453], [3.696, 0.195, 5.112], [7.804, 5.144, 11.85], [0.95, 10.071, 5.199], [0.218, 9.103, 9.965], [6.982, 8.707, 7.554], [5.445, 3.518, 6.382], [5.219, 9.341, 14.676], [4.867, 2.415, 13.609], [2.313, 3.588, 6.016], [0.058, 5.784, 7.791], [3.48, 7.655, 9.551], [1.056, 6.09, 13.535], [0.138, 5.9, 6.177], [1.889, 1.726, 8.248], [6.554, 10.214, 14.637], [4.656, 7.613, 8.358], [2.222, 6.925, 8.867], [10.471, 7.189, 13.814], [7.811, 3.701, 9.629], [2.177, 0.62, 5.572], [10.296, 10.442, 8.854], [5.782, 3.396, 11.388], [0.613, 2.674, 11.321], [8.113, 2.511, 11.958], [8.821, 9.131, 5.495], [3.919, 3.954, 5.924], [5.776, 3.847, 7.972], [0.394, 7.495, 5.827], [2.238, 0.575, 7.181], [6.264, 9.827, 5.312], [4.496, 9.985, 10.812], [7.304, 8.705, 5.94], [4.546, 2.507, 11.979], [1.017, 5.86, 9.17], [9.973, 8.122, 12.462], [9.036, 0.358, 9.772], [6.416, 5.855, 9.846], [3.269, 9.266, 9.934], [4.68, 7.539, 12.322], [7.601, 5.665, 6.022], [6.919, 4.729, 8.776], [10.283, 1.867, 14.256], [4.516, 9.148, 12.196], [7.612, 5.646, 7.645], [3.896, 6.946, 10.985], [9.173, 5.46, 5.576], [8.97, 2.862, 14.38], [2.057, 3.175, 7.564], [10.387, 9.056, 5.983], [9.981, 0.728, 13.188], [5.102, 0.3, 5.968], [7.248, 6.502, 11.094], [5.566, 8.991, 8.318], [1.683, 4.524, 9.779], [1.943, 3.152, 10.665], [7.386, 3.674, 11.207], [7.103, 7.134, 5.485], [6.268, 7.236, 12.13], [1.957, 2.213, 5.15], [9.959, 7.908, 10.761], [1.336, 4.87, 5.666], [5.759, 9.598, 9.828], [8.348, 7.598, 10.595], [4.225, 6.965, 13.774], [0.133, 6.496, 10.373], [2.616, 1.983, 9.657], [3.189, 3.357, 11.736], [4.831, 2.968, 15.57], [7.872, 9.222, 14.903], [8.06, 6.958, 18.304], [1.341, 7.115, 20.356], [7.06, 0.344, 13.262], [10.439, 4.42, 15.997], [8.34, 5.75, 21.831], [10.091, 4.45, 21.46], [4.843, 1.866, 20.358], [4.843, 5.747, 21.828], [10.29, 5.474, 17.75], [6.624, 3.82, 15.065], [1.518, 2.977, 16.177], [8.171, 7.996, 16.511], [6.589, 9.699, 21.458], [6.594, 4.454, 21.458], [0.59, 8.367, 14.798], [6.721, 0.343, 17.737], [6.589, 8.226, 20.066], [1.564, 4.332, 17.831], [1.34, 1.864, 20.36], [1.519, 6.825, 18.233], [1.34, 8.555, 21.881], [8.339, 0.497, 21.835], [4.821, 7.933, 15.953], [10.041, 0.615, 17.732], [10.089, 9.701, 21.459], [3.092, 2.976, 20.074], [10.091, 2.976, 20.072], [8.338, 8.556, 21.878], [4.844, 3.307, 21.885], [3.377, 9.179, 16.78], [1.095, 9.757, 17.667], [4.811, 6.789, 18.152], [6.389, 0.988, 15.753], [4.837, 0.497, 21.83], [10.091, 8.226, 20.068], [3.091, 8.228, 20.068], [1.161, 2.697, 14.237], [8.34, 7.114, 20.353], [3.239, 5.443, 17.683], [3.174, 4.202, 15.545], [4.84, 7.115, 20.354], [3.092, 4.45, 21.46], [1.356, 1.731, 18.146], [1.342, 5.746, 21.829], [8.636, 9.719, 17.481], [6.532, 5.545, 17.784], [8.308, 4.69, 17.199], [4.976, 4.226, 17.409], [1.458, 8.136, 16.589], [3.006, 6.739, 16.095], [8.342, 3.307, 21.885], [8.303, 1.644, 18.23], [10.088, 5.698, 19.873], [4.496, 1.033, 11.277], [8.341, 1.864, 20.36], [4.89, 1.19, 18.198], [1.34, 3.304, 21.888], [3.083, 0.449, 19.874], [9.063, 6.531, 14.488], [3.091, 5.699, 19.874], [10.086, 0.448, 19.875], [3.007, 0.417, 17.731], [4.84, 8.555, 21.882], [6.588, 0.449, 19.874], [8.539, 4.64, 15.167], [6.232, 9.001, 17.123], [1.338, 0.496, 21.832], [6.592, 5.699, 19.871], [6.594, 2.977, 20.071], [3.089, 9.702, 21.459], [6.565, 6.659, 16.064], [7.168, 2.254, 13.652], [3.215, 1.712, 16.209], [10.069, 7.212, 16.812], [10.431, 1.378, 15.893], [9.615, 1.555, 11.198], [8.808, 9.725, 13.194], [2.765, 5.726, 14.242]]}, "structure_after_r2SCAN": {"cell_angstrom": [10.5, 10.5, 27.0], "elements": "O O O O O O O O O O Si O O Si O Si O Si Si Si O O Si O Si Si O O O O O O O O O Si Si Si Si O O O O Si Si Si Si O O O O O O Si O Si Si Si O Si Si O O O Si O O O O O O O Hf O O Hf O O O Hf Hf O Hf O Hf Hf Hf Hf O Hf O O Hf O O O Hf Hf Hf O O O O O O O O O O O O Hf Hf O Hf Hf O O O Hf O O Hf O O O O O Hf O O O O O O Hf O O Hf O O O O Hf O Mg O O O Mg Mg Mg", "tags": "00000010100110011001011100111000000101111111001101010010101110101011111111121122221111221121212211222221111222121122121111112121212212212211222211111111", "positions_angstrom": [[5.554, 1.892, 6.088], [6.562, 4.452, 5.58], [10.26, 9.547, 7.526], [0.335, 1.472, 8.644], [4.855, 10.169, 7.453], [3.696, 0.195, 5.112], [7.802, 5.18, 11.847], [0.95, 10.071, 5.199], [0.267, 9.085, 9.909], [6.982, 8.707, 7.554], [5.445, 3.518, 6.382], [5.498, 9.008, 14.415], [5.051, 2.28, 13.452], [2.313, 3.588, 6.016], [0.058, 5.784, 7.791], [3.464, 7.672, 9.496], [1.234, 5.93, 13.269], [0.138, 5.9, 6.177], [1.889, 1.726, 8.248], [6.791, 9.921, 14.322], [4.656, 7.613, 8.358], [2.208, 6.959, 8.8], [10.675, 7.043, 13.596], [7.866, 3.742, 9.616], [2.177, 0.62, 5.572], [10.296, 10.442, 8.854], [5.785, 3.44, 11.257], [0.603, 2.812, 11.272], [8.134, 2.544, 11.9], [8.821, 9.131, 5.495], [3.919, 3.954, 5.924], [5.776, 3.847, 7.972], [0.394, 7.495, 5.827], [2.238, 0.575, 7.181], [6.264, 9.827, 5.312], [4.481, 9.978, 10.76], [7.304, 8.705, 5.94], [4.615, 2.49, 11.876], [1.069, 5.837, 9.112], [10.132, 8.007, 12.318], [9.036, 0.321, 9.777], [6.425, 5.868, 9.834], [3.259, 9.285, 9.865], [4.707, 7.542, 12.212], [7.601, 5.665, 6.022], [6.919, 4.729, 8.776], [10.531, 1.598, 13.965], [4.423, 9.14, 12.144], [7.612, 5.646, 7.645], [3.893, 6.942, 10.909], [9.173, 5.46, 5.576], [9.21, 2.555, 14.195], [2.057, 3.175, 7.564], [10.387, 9.056, 5.983], [10.141, 0.559, 12.832], [5.102, 0.3, 5.968], [7.284, 6.536, 11.043], [5.566, 8.991, 8.318], [1.825, 4.557, 9.735], [1.982, 3.195, 10.648], [7.391, 3.714, 11.179], [7.103, 7.134, 5.485], [6.313, 7.356, 12.015], [1.957, 2.213, 5.15], [10.037, 7.849, 10.643], [1.336, 4.87, 5.666], [5.773, 9.563, 9.835], [8.407, 7.609, 10.543], [4.333, 6.787, 13.6], [0.156, 6.416, 10.308], [2.603, 1.983, 9.665], [3.238, 3.352, 11.74], [5.077, 2.659, 15.428], [8.143, 8.991, 14.537], [8.325, 6.625, 17.943], [1.631, 6.733, 20.013], [7.179, 0.126, 12.945], [10.728, 4.166, 15.645], [8.631, 5.367, 21.488], [10.382, 4.068, 21.117], [5.134, 1.484, 20.016], [5.134, 5.364, 21.485], [10.559, 5.155, 17.417], [6.887, 3.535, 14.915], [1.775, 2.655, 15.893], [8.468, 7.662, 16.087], [6.88, 9.316, 21.115], [6.884, 4.071, 21.116], [0.827, 8.181, 14.589], [7.028, -0.021, 17.403], [6.88, 7.844, 19.723], [1.806, 3.987, 17.543], [1.63, 1.482, 20.017], [1.809, 6.474, 17.929], [1.63, 8.173, 21.538], [8.629, 0.115, 21.492], [5.069, 7.577, 15.654], [10.331, 0.253, 17.389], [10.379, 9.318, 21.116], [3.382, 2.593, 19.731], [10.382, 2.594, 19.729], [8.628, 8.173, 21.535], [5.135, 2.924, 21.542], [3.666, 8.848, 16.481], [1.408, 9.43, 17.398], [5.093, 6.45, 17.802], [6.652, 0.694, 15.445], [5.128, 0.114, 21.488], [10.382, 7.844, 19.726], [3.381, 7.845, 19.726], [1.416, 2.413, 13.951], [8.631, 6.732, 20.01], [3.484, 5.096, 17.361], [3.419, 3.905, 15.336], [5.13, 6.732, 20.011], [3.382, 4.068, 21.118], [1.634, 1.394, 17.821], [1.632, 5.363, 21.486], [8.942, 9.382, 17.088], [6.824, 5.217, 17.427], [8.616, 4.364, 16.878], [5.234, 3.885, 17.183], [1.743, 7.815, 16.31], [3.234, 6.402, 15.809], [8.632, 2.925, 21.542], [8.603, 1.282, 17.903], [10.379, 5.315, 19.53], [4.527, 1.037, 11.16], [8.632, 1.481, 20.017], [5.187, 0.875, 17.85], [1.631, 2.922, 21.545], [3.374, 0.066, 19.531], [9.284, 6.38, 14.314], [3.381, 5.317, 19.531], [10.377, 0.066, 19.532], [3.288, 0.078, 17.403], [5.131, 8.172, 21.539], [6.878, 0.066, 19.531], [8.799, 4.367, 14.852], [6.544, 8.659, 16.792], [1.628, 0.113, 21.49], [6.883, 5.316, 19.528], [6.884, 2.595, 19.728], [3.38, 9.319, 21.116], [6.837, 6.319, 15.708], [7.336, 1.983, 13.553], [3.46, 1.38, 15.898], [10.366, 6.92, 16.56], [10.723, 1.04, 15.571], [9.641, 1.651, 11.038], [8.905, 9.604, 12.724], [2.937, 5.391, 13.909]]}, "run_times": ["melt and quench of 2 cells with the learned potential PET-MAD, 64 runs (152 atoms): 2,771 to 5,399 s each on 4 vCPUs (AMD EPYC, Intel Xeon).", "r²SCAN relaxation, 128 runs (152 atoms): 72 to 537 s each on 16 vCPUs (AMD EPYC, Intel Xeon).", "HSE06 single point, 4 runs (152 atoms): 340 to 747 s each on 16 vCPUs (AMD EPYC, Intel Xeon)."]}